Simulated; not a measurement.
{"formula": "CuInW2O8", "space_group": "C2/c", "property": "dielectric response", "method": {"name": "r²SCAN perturbation theory, at 0 K", "program": "dft"}, "notes": ["In our tests on crystals that have gaps under 1.5 eV and no Pb or Bi, the electronic permittivity was up to 40% off.", "Our six compounds of Cu had electronic permittivities 15 to 38% too high.", "The indices and the reflectance, at normal incidence, hold well below the gap and above the vibrations, and the polarisability is by Clausius and Mossotti's relation. A single permittivity is a mean over directions, and the single index and the reflectance follow from the mean electronic permittivity. The principal indices are listed lowest first, and the birefringence is their spread.", "Tensors have x along a and y in the plane of a and b, and a Born tensor is that of the atom at its site's listed position, with a row for each direction of the field. An element's sites are numbered in the structure's order.", "The listed frequencies are harmonic, at Γ and transverse, with each degenerate set given once. Stability away from Γ wasn't calculated.", "The values leave out spin–orbit coupling.", "The remaining notes are on the crystal's structure and ground state.", "r²SCAN puts Cu's and Ag's filled d levels too high, so such a compound's gap is typically 0.8 to 1.5 eV too narrow, and can close."], "caution": "Some of these results are doubtful; see the notes after them.", "values": {"static_permittivity": 17.9, "electronic_permittivity": 7.68, "ionic_permittivity": 10.3, "refractive_index": 2.77, "principal_refractive_indices": [2.55, 2.752, 2.992], "birefringence": 0.442, "reflectance_below_the_gap": 0.22, "electronic_polarisability_Å3_per_formula_unit": 22.9, "static_permittivity_tensor": [[17.9, 0, 1.6], [0, 14.4, 0], [1.6, 0, 21.5]], "electronic_permittivity_tensor": [[8.31, 0, 0.69], [0, 6.5, 0], [0.69, 0, 8.22]], "born_charges_e": [{"site": "Cu", "mean": 0.83, "tensor": [[0.73, 0, -0.45], [0, 1.16, 0], [-0.15, 0, 0.61]]}, {"site": "In", "mean": 4.36, "tensor": [[5.25, 0, 0.35], [0, 3.93, 0], [0.31, 0, 3.88]]}, {"site": "W", "mean": 6.44, "tensor": [[5.78, 1.07, -0.06], [0.69, 5.89, -0.42], [0.65, 0.74, 7.65]]}, {"site": "O1", "mean": -1.89, "tensor": [[-1.82, 0.95, -0.09], [1.14, -2.48, 0.45], [-0.65, 0.63, -1.37]]}, {"site": "O2", "mean": -2.37, "tensor": [[-3.03, -1.58, -1.25], [-1.21, -1.95, -0.63], [-1.47, -0.96, -2.11]]}, {"site": "O3", "mean": -2.62, "tensor": [[-2.71, -0.56, 1.08], [-0.52, -1.98, -0.59], [0.8, -0.7, -3.17]]}, {"site": "O4", "mean": -2.16, "tensor": [[-1.21, 0.03, 0.38], [-0.15, -2.02, 1.35], [0.58, 1.66, -3.24]]}], "infrared_active_frequencies_cm-1": [106, 114, 119, 142, 146, 156, 165, 186, 195, 222, 237, 250, 253, 268, 294, 300, 335, 337, 348, 412, 429, 456, 488, 499, 524, 568, 643, 671, 675, 745, 822, 825, 845], "permittivity_that_each_adds": [0.17, 0.15, 0.21, 0.65, 0.18, 0.56, 0.57, 0.0, 0.37, 0.87, 0.07, 0.55, 0.0, 1.02, 0.22, 1.06, 0.0, 0.02, 0.51, 0.02, 0.17, 0.14, 0.11, 0.16, 0.64, 0.63, 0.37, 0.06, 0.07, 0.59, 0.05, 0.04, 0.0], "other_optical_frequencies_cm-1": [66, 74, 87, 91, 107, 118, 126, 144, 154, 175, 182, 193, 239, 248, 274, 275, 300, 314, 353, 357, 368, 392, 393, 427, 453, 472, 499, 534, 600, 657, 662, 692, 736, 758, 825, 866], "highest_polar_longitudinal_frequency_cm-1": 853}, "structure": {"cell": {"a": 9.583, "b": 11.667, "c": 4.97, "beta": 91.46}, "sites": [["Cu", "4e", 0, 0.1554, 0.25], ["In", "4e", 0, 0.6619, 0.25], ["W", "8f", 0.2412, 0.0883, 0.7474], ["O", "8f", 0.1187, 0.1877, 0.5963], ["O", "8f", 0.1292, 0.3178, 0.1024], ["O", "8f", 0.1454, 0.4474, 0.5618], ["O", "8f", 0.1419, 0.0502, 0.0563]], "relaxed_in": "r²SCAN", "starting_structure": "a measured one from the Crystallography Open Database"}, "ground_state": {"method": "r²SCAN", "program": "dft", "energy_above_hull_meV_per_atom": 0, "magnetic_order": "none"}, "notes_on_the_results": {"notes": ["The k-mesh may be coarse for the vibrations. It wasn't refined further, since a small error in their forces would change the static permittivity by under 4%.", "The least direct gap is only 0.87 eV in r²SCAN, whose gaps are usually too narrow, so the electronic permittivity and the figures that follow from it may be too large. In our tests r²SCAN's ε∞ was 7% above measurement in GaAs, but 29% in Cu₂O, whose band edge has d states.", "Of the 10.3 that the ions add to the mean permittivity, 1.06 comes from the vibration at 300 cm⁻¹ (kinetic energy 80% O and 16% In), 1.02 from that at 268 cm⁻¹ (71% O and 22% W) and 0.87 from that at 222 cm⁻¹ (87% O and 11% W). The lowest vibration that adds 0.1 or more is at 106 cm⁻¹ (78% Cu and 16% W), and adds 0.17. The polar vibrations' mean frequency, weighted by what each adds and taken over inverse squares, is 223 cm⁻¹.", "The lowest optical vibration's kinetic energy is 34% W, 32% Cu and 26% In, and the highest one's 97% O.", "The structure's symmetry forbids piezoelectricity."], "on_the_method": {"known_error": "In our tests against measurements, in r²SCAN, electronic permittivities over 5, in transition metals' compounds, were typically 16% too high (12 crystals), and static ones under 20 in those compounds were 13% off (10, mostly measured at room temperature)."}}, "run_times": {"this_property": ["r²SCAN DFPT Γ-point phonons, permittivity and Born charges with their ground state (24 atoms, 80 k-points, further k-points of its own for the field's response): 4.9 min on 16 vCPUs (AMD EPYC)."]}}